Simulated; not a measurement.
{"formula": "ZrO2", "space_group": "P4_2/nmc", "property": "dielectric response", "method": {"name": "r²SCAN perturbation theory, at 0 K", "program": "dft", "known_error": "In our tests against measurements, in r²SCAN, electronic permittivities over 5, in transition metals' compounds, were typically 16% too high (12 crystals), and static ones over 40 were from 6 to 130% too high, the largest worst (8, mostly measured at room temperature)."}, "notes": ["The indices and the reflectance, at normal incidence, hold well below the gap and above the vibrations, and the polarisability is by Clausius and Mossotti's relation. A single permittivity is a mean over directions, and the single index and the reflectance follow from the mean electronic permittivity. The principal indices are listed lowest first, and the birefringence is their spread.", "Tensors have x along a and y in the plane of a and b, and a Born tensor is that of the atom at its site's listed position, with a row for each direction of the field.", "The listed frequencies are harmonic, at Γ and transverse, with each degenerate set given once. Stability away from Γ wasn't calculated.", "The remaining notes are on the crystal's structure and ground state.", "The gap in r²SCAN is typically 20 to 30% too narrow, by our tests."], "structure": {"origin_choice": 2, "cell": {"a": 3.601, "c": 5.228}, "sites": [["Zr", "2a", 0.75, 0.25, 0.75], ["O", "4d", 0.25, 0.25, 0.0532]], "relaxed_in": "r²SCAN", "starting_structure": "a calculated one from the Materials Project"}, "values": {"static_permittivity": 55.9, "electronic_permittivity": 5.07, "ionic_permittivity": 50.8, "refractive_index": 2.25, "principal_refractive_indices": [2.164, 2.296, 2.296], "birefringence": 0.132, "reflectance_below_the_gap": 0.148, "electronic_polarisability_Å3_per_formula_unit": 4.66, "static_permittivity_tensor": [[74.8, 0, 0], [0, 74.8, 0], [0, 0, 17.9]], "electronic_permittivity_tensor": [[5.27, 0, 0], [0, 5.27, 0], [0, 0, 4.68]], "born_charges_e": [{"site": "Zr", "mean": 5.44, "tensor": [[5.72, 0, 0], [0, 5.72, 0], [0, 0, 4.88]]}, {"site": "O", "mean": -2.72, "tensor": [[-2.06, 0, 0], [0, -3.67, 0], [0, 0, -2.44]]}], "infrared_active_frequencies_cm-1": [102, 332, 439], "permittivity_that_each_adds": [41.2, 4.41, 5.12], "other_optical_frequencies_cm-1": [136, 300, 301, 440, 598, 643, 647], "highest_polar_longitudinal_frequency_cm-1": 745}, "measured": ["Measured: electronic permittivity 4.9 (tetragonal, average over directions).", "Measured: electronic permittivity 4.9 (tetragonal, orientation average).", "Measured: highest zone-centre phonon 648 cm⁻¹ (tetragonal, powder, Raman spectroscopy).", "Measured on ZrO2 (tetragonal, P42/nmc): refractive index 2.05 (film, visible region, approximate).", "Measured on ZrO2 (baddeleyite, P21/c): size of the birefringence 0.07 (greatest minus least index).", "Measured on ZrO2 (baddeleyite, P21/c): size of the birefringence 0.07 (single crystal, at 589 nm).", "Measured on ZrO2 (phase not stated): size of the birefringence 0.07.", "Measured: static permittivity 26 (tetragonal, ceramic, 298 K, at 100 kHz).", "Measured on ZrO2 (fluorite, Fm-3m): zone-centre LO phonon 680 cm⁻¹."], "ground_state": {"method": "r²SCAN", "program": "dft", "energy_above_hull_meV_per_atom": 27, "magnetic_order": "none"}, "notes_on_the_results": {"notes": ["Of the 50.8 that the ions add to the mean permittivity, 41.2 comes from the vibration at 102 cm⁻¹ (kinetic energy 86% O and 14% Zr), 5.12 from that at 439 cm⁻¹ (88% O and 12% Zr) and 4.41 from that at 332 cm⁻¹ (74% O and 26% Zr). The polar vibrations' mean frequency, weighted by what each adds and taken over inverse squares, is 112 cm⁻¹.", "The lowest optical vibration's kinetic energy is 86% O and 14% Zr, and the highest one's 100% O.", "The structure's symmetry forbids piezoelectricity.", "The remaining notes are on the crystal's structure and ground state.", "The crystal lies 27 meV per atom above another structure of this formula, a measured one (COD 2300296) in space group P2_1/c."]}, "run_times": {"this_property": ["r²SCAN DFPT Γ-point phonons, permittivity and Born charges with their ground state (6 atoms, 150 k-points, 600-point k-mesh for the field's response in a reduced basis): 2.9 min on 4 vCPUs (AMD EPYC)."]}}